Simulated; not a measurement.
{"formula": "Ca3Au4Zn4", "space_group": "Immm", "property": "electric field gradients and quadrupole couplings", "method": {"name": "r²SCAN", "program": "dft", "known_error": "These runs use's own PAW data, which differ from the ground state's."}, "notes": ["The gradients are for atoms at rest. Vzz is the tensor's principal value of largest size. A coupling is the size of eQVzz/h, for the isotope's tabulated quadrupole moment Q (Stone, IAEA, INDC(NDS)-0833, 2021). A site's number counts its element's sites in the structure's order.", "Spin–orbit coupling is left out, which can move the gradients at and beside Au. In our tests it moved some heavy elements' by next to nothing, and Bi's in Bi₂Se₃ by over half."], "caution": "Some of these results are doubtful; see the notes after them.", "structure": {"cell": {"a": 4.293, "b": 7.285, "c": 14.35}, "sites": [["Ca", "2a", 0, 0, 0], ["Ca", "4j", 0.5, 0, 0.3726], ["Au", "4h", 0, 0.1964, 0.5], ["Au", "4i", 0, 0, 0.2189], ["Zn", "8l", 0, 0.3104, 0.3271]], "relaxed_in": "r²SCAN", "starting_structure": "a guess, made by putting other elements into another crystal's structure, and relaxing or resizing it with learned potentials"}, "values": {"sites": {"Ca1": {"Vzz_1e21_V_per_m2": -0.59, "asymmetry": 0.76, "isotope": "43Ca", "quadrupole_coupling_size_MHz": 0.586, "highest_NQR_line_MHz": 0.118}, "Ca2": {"Vzz_1e21_V_per_m2": 1.78, "asymmetry": 0.81, "isotope": "43Ca", "quadrupole_coupling_size_MHz": 1.75, "highest_NQR_line_MHz": 0.349}, "Au1": {"Vzz_1e21_V_per_m2": -25.3, "asymmetry": 0.6, "Vzz_axis": "along c", "isotope": "197Au", "quadrupole_coupling_size_MHz": 335, "highest_NQR_line_MHz": 177}, "Au2": {"Vzz_1e21_V_per_m2": 19.9, "asymmetry": 0.41, "Vzz_axis": "along c", "isotope": "197Au", "quadrupole_coupling_size_MHz": 263, "highest_NQR_line_MHz": 135}, "Zn": {"Vzz_1e21_V_per_m2": -2.98, "asymmetry": 0.52, "isotope": "67Zn", "quadrupole_coupling_size_MHz": 8.8, "highest_NQR_line_MHz": 2.52}}}, "ground_state": {"method": "r²SCAN", "program": "dft", "energy_above_hull_meV_per_atom": 0, "magnetic_order": "none"}, "notes_on_the_results": {"notes": ["By Löwdin's projections in the DFT code, Au1's d orbitals hold 9.73 electrons, and dxy + dx²−y² − (dxz + dyz)/2 − dz² is +0.01, with z along the axis of Vzz; Au2's d orbitals hold 9.75 electrons, and dxy + dx²−y² − (dxz + dyz)/2 − dz² is −0.01, with z along the axis of Vzz. These counts move charge from anions to cations, so they compare only between sites with like neighbours, and to about 0.03 electron. A positive imbalance makes Vzz more positive, but uneven p orbitals, which aren't counted, often outweigh it.", "The gradient at Au1 and Au2 is less sure than the known error says. Those of linear gold(I) were 11 to 38% too small, and those of square-planar gold(III) up to 1.9 mm/s off, most of all where the measured one is near zero.", "At Ca1, Ca2 and Zn, a coarser mesh of k-points may change the gradient by up to a quarter, or by 0.04 × 10²¹ V/m² where it is small.", "Where the asymmetry is near 1, Vzz's sign and axis say little.", "The remaining notes are on the crystal's structure and ground state.", "Learned potentials relaxed some other structures of this formula and put them higher, and DFT didn't calculate them, so one may still be lower."]}, "run_times": {"this_property": ["r²SCAN single point with electric field gradients (11 atoms, 960 k-points): 44 s on 4 vCPUs (Intel Xeon).", "r²SCAN single point with electric field gradients on a coarser k-mesh as a check (11 atoms, 432 k-points): 30 s on 4 vCPUs (Intel Xeon).", "r²SCAN single point (11 atoms, 432 k-points): 46 s on 4 vCPUs (AMD EPYC).", "Together these used 8.0 vCPU-minutes."]}}